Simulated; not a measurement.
{"formula": "BiMgGa2O6", "space_group": "C2/c", "property": "Bader charges", "method": {"name": "r²SCAN, with Bader's analysis of the density", "program": "our DFT code", "known_error": "In our tests on over 100 crystals, our DFT code's and VASP's mean charges of an element differed by 0.01 e in the median, and by about 0.3 e at most, in perchlorates, where our DFT code's match a calculation with all the electrons."}, "notes": ["Sites are numbered by element in the order of the structure's list, and are given only where an element's atoms differ by 0.05 e or more.", "A Bader charge is not an oxidation state: in a salt it's usually smaller, and in an alloy it also counts how the atoms share the space.", "Our own script averages the atoms' charges, and gives any maximum of the density on a bond between two like atoms of a non-metal or metalloid to those atoms.", "The values leave out spin–orbit coupling.", "The remaining notes are on the crystal's structure and ground state.", "r²SCAN can choose the wrong magnetic order, or give one to a crystal that really has none."], "caution": "The crystal's structure or ground state is in some doubt; see the notes after the results.", "structure": {"cell": {"a": 9.821, "b": 9.445, "c": 5.472, "beta": 99.78}, "sites": [["Bi", "4e", 0, 0.1087, 0.25], ["Mg", "4e", 0, 0.7083, 0.25], ["Ga", "8f", 0.1871, 0.4152, 0.3042], ["O", "8f", 0.1122, 0.2688, 0.1029], ["O", "8f", 0.1187, 0.1012, 0.6383], ["O", "8f", 0.1396, 0.4241, 0.6166]], "relaxed_in": "r²SCAN", "starting_structure": "a calculated one from the Alexandria database"}, "values": {"mean_charges_e": {"Bi": 2.18, "Mg": 1.77, "Ga": 1.93, "O": -1.3}, "charges_of_unlike_sites_e": {"O1": -1.28, "O2": -1.25, "O3": -1.38}, "mean_basin_volumes_Å3": {"Bi": 15.3, "Mg": 4.9, "Ga": 8.9, "O": 14.5}}, "ground_state": {"method": "r²SCAN", "program": "our DFT code", "energy_above_hull_meV_per_atom": 118, "magnetic_order": "antiferromagnetic"}, "notes_on_the_results": {"notes": ["The remaining notes are on the crystal's structure and ground state.", "The ground state's band edges weren't searched for again with spin–orbit coupling, so its gap with that may be too wide.", "In r²SCAN, a gap as narrow as this crystal's is often half the real one, or less.", "By the formula's charges, its Bi has a partly filled s shell, so in the real crystal those ions may split into two valences, and have no moments. In our tests the lowest forms of BaBiO₃, SrBiO₃ and BiO₂ had two Bi sites and no moments."]}, "run_times": {"this_property": ["Our DFT code, r²SCAN single point with Bader charges (40 atoms, 192 k-points, spin-polarised): 1.7 min on 16 vCPUs (AMD EPYC)."]}}